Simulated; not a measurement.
{"formula": "Ga0.633Au0.367Sb", "space_group": "F-43m", "property": "random alloy", "of": {"alloy": "Ga1-xAuxSb", "x": 0.367}, "method": {"name": "r²SCAN+rVV10 on a special quasirandom cell of 60 atoms, at 0 K and without the entropy of mixing", "program": "The DFT code, and icet 4.0 for the arrangement", "known_error": "We have no test on such alloys, and in our tests on six alloys of two metals, the mixing energy missed the measured or fitted one by 17 meV per atom on average, and by 48 in Cu–Au."}, "notes": ["Neither end member was found to have moments, and the cell was calculated without spin.", "The distances are means over each shared site's 4 nearest atoms.", "The formation energy is relative to α-Ga, fcc Au and rhombohedral Sb.", "Our list of phases has no other structure of this formula, so none was compared."], "caution": "Some of these results are doubtful; see the notes after them.", "values": {"mixing_energy_meV_per_atom": 31.3, "interaction_parameter_eV_per_shared_site": 0.27, "formation_energy_eV_per_atom": -0.02, "density_g_per_cm3": 6.94, "volume_Å3_per_atom": 28.47, "volume_above_vegards_law_percent": 0.0, "mean_nearest_neighbour_distances_Å": {"Ga–Sb": 2.64, "Au–Sb": 2.65}}, "structure": {"cell": {"a": 6.108}, "sites": [[{"Ga": 0.633, "Au": 0.367}, "4a", 0, 0, 0], ["Sb", "4c", 0.25, 0.25, 0.25]], "relaxed_in": "r²SCAN+rVV10", "starting_structure": "one between the relaxed GaSb and AuSb, both begun in the structure of GaSb, which is a calculated one from the Materials Project"}, "ground_state": {"method": "r²SCAN+rVV10", "program": "dft", "energy_above_hull_meV_per_atom": 131}, "notes_on_the_results": {"notes": ["The cell has no gap in r²SCAN+rVV10, so HSE06 wasn't run.", "Among measured and predicted phases the hull is of GaSb (F-43m), AuSb2 (Pa-3) and AuGa (Pnma), and lies 100 meV per atom below the end members in this structure, from which the mixing energy is taken.", "The mixing energy takes the end members on their usual meshes, and would be 31.7 meV per atom with them on the cell's own k-points. In our tests on small cells of metals, the k-points left errors of up to 4 meV per atom in the mixing energy.", "The structure is the supercell's average, in GaSb's symmetry, and the atoms lie up to 0.21 Å from its sites. A learned potential took the relaxation's first steps, and DFT finished it."]}, "run_times": {"this_property": ["r²SCAN+rVV10 single point, 12 runs: from 2 s (2 atoms, 6×6×6 k-mesh) to 32 s (4 atoms, 512 k-points, spin-polarised, light settings) on 4 vCPUs (Intel Xeon), summing to 2.7 min.", "r²SCAN+rVV10 single point (60 atoms, 4×4×4 k-mesh): 48 min on 16 vCPUs (Intel Xeon).", "r²SCAN+rVV10 relaxation, 3 runs (2 atoms, 4 steps): from 8 s (7×7×7 k-mesh) to 32 s (15×15×15 k-mesh) on 4 vCPUs (Intel Xeon), summing to 63 s.", "r²SCAN+rVV10 relaxation (60 atoms, 3×3×3 k-mesh, 4 steps): 21 min on 16 vCPUs (Intel Xeon).", "r²SCAN+rVV10 single point with band energies, 3 runs (2 atoms): from 3 s (7×7×7 k-mesh, bands at 9 k-points) to 14 s (7×7×7 k-mesh, bands at 83 k-points) on 4 vCPUs (Intel Xeon), summing to 24 s.", "r²SCAN+rVV10+SOC single point with band energies, 2 runs (2 atoms, 6×6×6 k-mesh): 7 s (bands at 8 k-points) and 12 s (with a search for the band edges) on 4 vCPUs (Intel Xeon).", "The learned potential PET-MAD, first guess at the structure, which DFT may not use (2 atoms): 11 s on 4 vCPUs (AMD EPYC).", "The learned potential PET-MAD, relaxations of the shaken end members, with the choice of their supercell (60 atoms): 30 s on 4 vCPUs (Intel Xeon).", "icet and the learned potential PET-MAD, search for a special quasirandom structure, and its relaxation to start DFT from (60 atoms): 37 s on 4 vCPUs (AMD EPYC).", "r²SCAN+rVV10 relaxation, unconverged (60 atoms, 3×3×3 k-mesh, 6 steps): 38 min on 16 vCPUs (Intel Xeon).", "Together these used 29 vCPU-hours.", "Of these, the runs added for a random alloy's supercell used 29 vCPU-hours.", "Its runs, timed or not, include those on its pure end members."]}}